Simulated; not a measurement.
{"what": "the Hf 4f, Zr 3d and O 1s XPS lines at a defect", "defect": "a vacancy of O", "place": "3.0 Å into the orthorhombic Hf₀.₅Zr₀.₅O₂ from interface 2, orthorhombic Hf₀.₅Zr₀.₅O₂(100) over amorphous SiO₂", "stack": "orthorhombic Hf₀.₅Zr₀.₅O₂(100) on amorphous SiO₂", "series": ["XPS lines: the O vacancy in a stack of orthorhombic Hf₀.₅Zr₀.₅O₂(100) on amorphous SiO₂, by its depth at interface 2, orthorhombic Hf₀.₅Zr₀.₅O₂(100) over amorphous SiO₂"], "model": "The clean cell has 261 atoms and is 11.3 × 11.3 Å in the plane. It repeats 13 Å of orthorhombic Hf₀.₅Zr₀.₅O₂ and 13 Å of amorphous SiO₂, with no vacuum. The periodic stack has 13 Å of orthorhombic Hf₀.₅Zr₀.₅O₂(100), at its own lattice, and 13 Å of amorphous SiO₂, with two abrupt interfaces and no hydrogen. The crystal's longest axis is normal to the interfaces, so it is polarised along them, and not across them. The glass was melted and quenched between the crystal's faces, with springs to keep the crystal whole, on the learned potential NEP89, and then annealed on the learned potential PET-MAD, while a restraint kept the layers from polarising along the normal. This one was chosen from 8 that r²SCAN relaxed, by their energies, gaps, built-in fields and odd coordinations. It was made with Hf, of which Zr then replaced half, in an ordered pattern. r²SCAN aged it by keeping whichever of 252 local disturbances lowered it, and relaxed its atoms and its period. It is one model of many possible local structures.", "method": "XPS binding energies by ΔSCF in VASP 6.6.1, with plane waves to 420 eV and PAW potentials, in the screened hybrid HSE06, the meta-GGA r²SCAN and the GGA PBEsol, each self-consistent. A binding energy is the total energy with one core electron taken from one atom, less the ground state's, with the atoms held. The valence electrons relax about the hole. The hole is spherical and has no spin, and the other core electrons are frozen, so there are no multiplets, spin–orbit splittings, satellites or widths. The structures were relaxed beforehand in our DFT code's HSE06. The runs have the one k-point (¼, ¼, ¼). The electron leaves the cell, and the hole's periodic images are removed by this study's own solution of Komsa and Pasquarello's model, with the layers' calculated optical permittivities. That leaves a lone hole at its nearest interface, with the thick layer on each side going on for ever, and with any layer of under 8.5 Å between them as it is. No layer has free carriers. The defect has the lowest form that a search found near its site, from starts that were built by rule or proposed by learned potentials. It's named as it was built, and its bonds show what it became. Only a few of the added and near atoms have a hole. Most near ones were picked for a bond to an added atom or for the largest change of their potential in our DFT code, so they aren't typical. Each charge has the spin that a search for lower electronic states found in our DFT code, and keeps it with the hole. Of the charges that stayed at the defect, those given are up to three that HSE06 has lowest as the Fermi level crosses the gap of orthorhombic Hf₀.₅Zr₀.₅O₂, with the one at its top, and the neutral one of a bare O vacancy. None under −4 was tried, and those over +4 only for some impurities and added protons. The defect's own images are removed by that model too, with static permittivities, and its cell is lined up with the clean stack at the far atoms. The PAW files are Hf_sv_GW, O, Si_GW and Zr_sv. VASP's warning from BRMIX comes once, as a charged cell's run starts from neutral atoms' densities, and is harmless there. Where mixing didn't settle, a run went on by direct minimisation, and any error from FEXCP is that first try's.", "known_errors": "Against measurements, this study's HSE06 values (r²SCAN's at metals) were off on average by 0.32 eV (28.4%) in 55 shifts of atoms at interfaces or defects (with the right sign in 50 of the 51 of 0.3 eV or more), 0.33 eV (12.1%) in 16 shifts between layers (with the right sign in 16 of the 16 of 0.3 eV or more) and 0.42 eV (42% of a typical shift of 1 eV) in 38 lines counted from another element's or from a metal's Fermi level. Our marks are 25% with nine right signs in ten for each of the first two groups, and 0.5 eV for the third. By those, the first misses. Without GeO₂'s values, whose miss led us to change Ge's PAW file, the first group was 0.29 eV (26.6%) off, and the first misses. 49 more measured values have no calculated one. A measured peak's assignment to a bonding is itself often inferred, and some were measured on another shell, as Ga's and Ge's 3d. Of the shifts in the first two groups, O's 12 were 0.50 eV (32.1%) off. As a test of the frozen core, HSE06's shifts between gas molecules were set against all-electron ΔSCF in PySCF: Hf 4f was, on average over 3 shifts, 0.29 eV (21%) too large; Zr 3d was, in one shift, 0.09 eV (4%) too large; O 1s was, on average over 15 shifts, 0.02 eV (1%) off. In r²SCAN, a cell of twice the area moved six shifts in three clean stacks by up to 0.04 eV (4% of a shift of 1 eV), and a 4 × 4 mesh of k-points by up to 0.01. A shift between two layers includes this model's interface dipole. Its error can only be judged from the band offsets, which have the functional's own error too. Over this study's defects the size checks average 0.02, 0.03 and 0.07 eV at charges 0, ±1 and ±2 (about 9, 3 and 6% of the initial-state changes), though far-reaching forms have none. At ±3 and ±4, where few have one, the correction for the defect's images averages 0.4 eV (25%). No higher charge has one, so those are the least sure. ", "notes": ["In HSE06, r²SCAN and PBEsol the hole on Zr13 in charge +1 moves the unpaired electrons among the defect's atoms, which is counted in its screening, though sudden photoemission need not do that.", "An unpaired electron splits the lines of the atoms that it lies on, and the values are of the mean."], "conventions": "A shift is positive where the binding energy is higher, and counts from a layer's mean line in the clean stack: Hf 4f, Zr 3d and O 1s from that of the orthorhombic Hf₀.₅Zr₀.₅O₂. A mean line is that of the layer's regular inner atoms, with their mean initial state and the mean screening of up to three of them. A shift's initial-state part is that of the core's Kohn–Sham level in the ground state, and its final-state part is the rest, which comes from how the hole is screened. Each binding energy is calculated as a difference from the same line in a gas, and put on an absolute scale by the measured O 1s at 539.9 eV in H₂O (as given in Huang, J. Chem. Theory Comput., 20, 7990, 2024). A shift uses no measured value. The valence edge of orthorhombic Hf₀.₅Zr₀.₅O₂ is its bulk's, at the layer's middle in the clean stack, in each functional's own bands, and a crystal's includes spin–orbit coupling. Its distance from this cell's last filled level is our DFT code's, with r²SCAN's for PBEsol. A measurement from the Fermi level is higher by that level's height over the edge. An IAO charge is an atom's charge in our DFT code's intrinsic atomic orbitals, in HSE06, without the hole. Atoms keep their numbers in the clean stack. A depth counts from the plane that divides two layers, which an interface's own atoms can lie on either side of. Interface 1 is orthorhombic Hf₀.₅Zr₀.₅O₂(100) under amorphous SiO₂. Interface 2 is orthorhombic Hf₀.₅Zr₀.₅O₂(100) over amorphous SiO₂. Added atoms follow the last. A change is an atom's binding energy with the defect, less its own in the clean stack. Places in Å count from the defect's centre, with z across the layers. A size check is what a cell of twice the area, relaxed again, would add to a line's initial-state part, going by the potential at that atom in our DFT code's HSE06. The values don't include it.", "mean_lines_of_the_clean_stack": [{"line": "Hf 4f", "layer": "orthorhombic Hf₀.₅Zr₀.₅O₂", "inner_atoms": 15, "of_which_a_hole_counts_in_the_mean": 3, "shift_eV": "the zero", "Hf 4f binding energy from the valence edge of orthorhombic Hf₀.₅Zr₀.₅O₂, less that of gaseous HfF₄ from the vacuum, eV": {"HSE06": -11.66, "r²SCAN": -10.88, "PBEsol": -10.62}, "standard_deviation_of_their_initial_state_shifts_in_PBEsol_eV": 0.1, "slope_of_the_layer's_initial_state_shifts_along_z_in_PBEsol_eV_per_nm": 0.14, "part of the line that is screening by the other layers, in the continuum model, eV": 0.06}, {"line": "Zr 3d", "layer": "orthorhombic Hf₀.₅Zr₀.₅O₂", "inner_atoms": 15, "of_which_a_hole_counts_in_the_mean": 3, "shift_eV": "the zero", "Zr 3d binding energy from the valence edge of orthorhombic Hf₀.₅Zr₀.₅O₂, less that of gaseous ZrF₄ from the vacuum, eV": {"HSE06": -11.93, "r²SCAN": -11.14, "PBEsol": -10.85}, "standard_deviation_of_their_initial_state_shifts_in_PBEsol_eV": 0.07, "slope_of_the_layer's_initial_state_shifts_along_z_in_PBEsol_eV_per_nm": 0.14, "part of the line that is screening by the other layers, in the continuum model, eV": 0.05}, {"line": "O 1s", "layer": "orthorhombic Hf₀.₅Zr₀.₅O₂", "inner_atoms": 46, "of_which_a_hole_counts_in_the_mean": 3, "shift_eV": "the zero", "O 1s binding energy from the valence edge of orthorhombic Hf₀.₅Zr₀.₅O₂, eV": {"HSE06": 527.29, "r²SCAN": 527.99, "PBEsol": 528.4}, "standard_deviation_of_their_initial_state_shifts_in_PBEsol_eV": 0.2, "slope_of_the_layer's_initial_state_shifts_along_z_in_PBEsol_eV_per_nm": 0.14, "part of the line that is screening by the other layers, in the continuum model, eV": 0.05}, {"line": "O 1s", "layer": "amorphous SiO₂", "inner_atoms": 40, "of_which_a_hole_counts_in_the_mean": 3, "shift_eV": {"HSE06": 1.84, "r²SCAN": 1.93, "PBEsol": 1.84}, "O 1s binding energy from the valence edge of orthorhombic Hf₀.₅Zr₀.₅O₂, eV": {"HSE06": 529.13, "r²SCAN": 529.92, "PBEsol": 530.24}, "standard_deviation_of_their_initial_state_shifts_in_PBEsol_eV": 0.16, "slope_of_the_layer's_initial_state_shifts_along_z_in_PBEsol_eV_per_nm": -0.28, "part of the line that is screening by the other layers, in the continuum model, eV": -0.11}], "the_same_atoms_in_the_clean_stack": [{"atom": "Hf20", "place": "4.0 Å into the orthorhombic Hf₀.₅Zr₀.₅O₂ from interface 2", "bonds_angstrom": {"O91": 2.005, "O104": 2.11, "O60": 2.129, "O75": 2.147, "O88": 2.148, "O113": 2.192, "O65": 2.302}, "iao_charge": 1.53, "Hf 4f shift, eV": {"HSE06": -0.2, "r²SCAN": -0.19, "PBEsol": -0.17}, "parts_of_PBEsol's_shift_eV": {"initial_state": -0.19, "final_state": 0.02}}, {"atom": "Zr13", "place": "3.6 Å into the orthorhombic Hf₀.₅Zr₀.₅O₂ from interface 2", "bonds_angstrom": {"O87": 2.021, "O91": 2.051, "O72": 2.107, "O110": 2.135, "O122": 2.166, "O112": 2.244, "O64": 2.492}, "iao_charge": 1.6, "Zr 3d shift, eV": {"HSE06": -0.12, "r²SCAN": -0.11, "PBEsol": -0.11}, "parts_of_PBEsol's_shift_eV": {"initial_state": -0.16, "final_state": 0.05}}, {"atom": "O60", "place": "5.7 Å into the orthorhombic Hf₀.₅Zr₀.₅O₂ from interface 2", "bonds_angstrom": {"Hf29": 2.043, "Hf20": 2.129, "Zr24": 2.13}, "bond_angles_degrees": [106, 125, 128], "iao_charge": -0.79, "O 1s shift, eV": {"HSE06": -0.08, "r²SCAN": -0.06, "PBEsol": -0.08}, "parts_of_PBEsol's_shift_eV": {"initial_state": -0.08, "final_state": 0.0}}, {"atom": "O112", "place": "2.4 Å into the orthorhombic Hf₀.₅Zr₀.₅O₂ from interface 2", "bonds_angstrom": {"Zr2": 1.979, "Hf18": 2.184, "Zr13": 2.244, "Hf9": 2.353}, "iao_charge": -0.77, "O 1s shift, eV": {"HSE06": 0.22, "r²SCAN": 0.21, "PBEsol": 0.23}, "parts_of_PBEsol's_shift_eV": {"initial_state": 0.13, "final_state": 0.1}}], "with_the_defect": [{"charge": "+2", "net_spin_moment_mu_B": 0, "Fermi levels at which our DFT code's HSE06 has it lowest of the charges that stayed at the defect, in eV over the valence edge of orthorhombic Hf₀.₅Zr₀.₅O₂ where that layer comes nearest, in a gap of 5.57 eV": [0.0, 4.21], "place": "3.0 Å into the orthorhombic Hf₀.₅Zr₀.₅O₂ from interface 2", "new_bonds_angstrom": {"Zr5–O95": 2.36}, "atoms_with_a_hole": [{"atom": "Hf20", "which": "2.3 Å from the defect's centre", "place": "4.2 Å into the orthorhombic Hf₀.₅Zr₀.₅O₂ from interface 2", "bonds_angstrom": {"O65": 2.054, "O104": 2.08, "O75": 2.083, "O88": 2.085, "O60": 2.086, "O113": 2.095}, "iao_charge": 1.51, "Hf 4f shift, eV": {"HSE06": 0.3, "r²SCAN": 0.26, "PBEsol": 0.23}, "parts_of_PBEsol's_shift_eV": {"initial_state": 0.22, "final_state": 0.01}, "change_eV": {"HSE06": 0.49, "r²SCAN": 0.44, "PBEsol": 0.4}, "parts_of_PBEsol's_change_eV": {"initial_state": 0.41, "final_state": -0.01}, "size_check_eV": 0.03}, {"atom": "Zr13", "which": "2.4 Å from the defect's centre", "place": "3.8 Å into the orthorhombic Hf₀.₅Zr₀.₅O₂ from interface 2", "bonds_angstrom": {"O87": 1.994, "O110": 2.027, "O72": 2.076, "O64": 2.158, "O122": 2.167, "O112": 2.199}, "iao_charge": 1.59, "Zr 3d shift, eV": {"HSE06": 0.34, "r²SCAN": 0.31, "PBEsol": 0.28}, "parts_of_PBEsol's_shift_eV": {"initial_state": 0.27, "final_state": 0.01}, "change_eV": {"HSE06": 0.46, "r²SCAN": 0.42, "PBEsol": 0.39}, "parts_of_PBEsol's_change_eV": {"initial_state": 0.43, "final_state": -0.04}, "size_check_eV": 0.02}, {"atom": "O60", "which": "2.5 Å from the defect's centre", "place": "5.5 Å into the orthorhombic Hf₀.₅Zr₀.₅O₂ from interface 2", "bonds_angstrom": {"Hf20": 2.086, "Hf29": 2.104, "Zr24": 2.205}, "bond_angles_degrees": [106, 118, 130], "iao_charge": -0.82, "O 1s shift, eV": {"HSE06": 0.53, "r²SCAN": 0.51, "PBEsol": 0.43}, "parts_of_PBEsol's_shift_eV": {"initial_state": 0.5, "final_state": -0.07}, "change_eV": {"HSE06": 0.61, "r²SCAN": 0.57, "PBEsol": 0.51}, "parts_of_PBEsol's_change_eV": {"initial_state": 0.58, "final_state": -0.07}, "size_check_eV": 0.02}, {"atom": "O112", "which": "2.1 Å from the defect's centre", "place": "2.5 Å into the orthorhombic Hf₀.₅Zr₀.₅O₂ from interface 2", "bonds_angstrom": {"Zr2": 2.105, "Zr13": 2.199, "Hf18": 2.278, "Hf9": 2.424}, "iao_charge": -0.83, "O 1s shift, eV": {"HSE06": 0.65, "r²SCAN": 0.61, "PBEsol": 0.56}, "parts_of_PBEsol's_shift_eV": {"initial_state": 0.63, "final_state": -0.07}, "change_eV": {"HSE06": 0.42, "r²SCAN": 0.39, "PBEsol": 0.33}, "parts_of_PBEsol's_change_eV": {"initial_state": 0.49, "final_state": -0.16}, "size_check_eV": 0.05}], "near_atoms_angstrom": {"O112": [1.98, -0.47, -0.56], "Hf20": [-2.04, 0.14, 1.12], "Zr13": [1.84, 1.29, 0.75], "O123": [-1.06, -1.96, -1.01], "O113": [-1.92, 1.51, -0.47], "O60": [-0.44, 0.41, 2.43], "O248": [-0.43, 0.14, -2.62], "Hf9": [0.59, -1.62, -2.18], "O122": [1.29, 2.2, -1.14], "O72": [2.07, -0.35, 2.01], "O88": [-1.74, -1.88, 1.55], "O87": [0.58, 2.67, 1.44], "O102": [1.19, -2.89, -0.47], "Zr4": [-0.49, 2.37, -2.07], "Zr14": [-0.58, -3.34, 0.59], "Hf18": [2.56, -2.1, 0.92], "O104": [-3.45, -0.58, -0.23]}, "PBEsol's initial-state changes of the near atoms' lines, with no hole, eV": {"O112 1s": 0.49, "Hf20 4f": 0.41, "Zr13 3d": 0.43, "O123 1s": 0.46, "O113 1s": 0.45, "O60 1s": 0.58, "O248 1s": 0.41, "Hf9 4f": 0.05, "O122 1s": 0.34, "O72 1s": 0.39, "O88 1s": 0.26, "O87 1s": 0.29, "O102 1s": 0.42, "Zr4 3d": 0.33, "Zr14 3d": 0.34, "Hf18 4f": 0.32, "O104 1s": 0.27}}, {"charge": "+1", "net_spin_moment_mu_B": 1, "hirshfeld_spins_in_dft's_HSE06": {"Zr13": 0.34, "Hf20": 0.28}, "Fermi levels at which our DFT code's HSE06 has it lowest of the charges that stayed at the defect, in eV over the valence edge of orthorhombic Hf₀.₅Zr₀.₅O₂ where that layer comes nearest, in a gap of 5.57 eV": [4.23, 4.58], "place": "3.0 Å into the orthorhombic Hf₀.₅Zr₀.₅O₂ from interface 2", "new_bonds_angstrom": {"Zr5–O95": 2.44}, "atoms_with_a_hole": [{"atom": "Hf20", "which": "2.2 Å from the defect's centre", "place": "4.1 Å into the orthorhombic Hf₀.₅Zr₀.₅O₂ from interface 2", "bonds_angstrom": {"O75": 2.098, "O104": 2.107, "O60": 2.109, "O88": 2.109, "O113": 2.112, "O65": 2.18}, "iao_charge": 1.39, "Hf 4f shift, eV": {"HSE06": -0.39, "r²SCAN": -0.36, "PBEsol": -0.22}, "parts_of_PBEsol's_shift_eV": {"initial_state": 0.16, "final_state": -0.38}, "change_eV": {"HSE06": -0.19, "r²SCAN": -0.17, "PBEsol": -0.05}, "parts_of_PBEsol's_change_eV": {"initial_state": 0.35, "final_state": -0.4}, "size_check_eV": 0.04}, {"atom": "Zr13", "which": "2.2 Å from the defect's centre", "place": "3.7 Å into the orthorhombic Hf₀.₅Zr₀.₅O₂ from interface 2", "bonds_angstrom": {"O87": 2.006, "O72": 2.086, "O110": 2.092, "O122": 2.16, "O112": 2.234, "O64": 2.291}, "iao_charge": 1.4, "Zr 3d shift, eV": {"HSE06": -0.98, "r²SCAN": -0.8, "PBEsol": -0.64}, "parts_of_PBEsol's_shift_eV": {"initial_state": -0.09, "final_state": -0.55}, "change_eV": {"HSE06": -0.86, "r²SCAN": -0.68, "PBEsol": -0.54}, "parts_of_PBEsol's_change_eV": {"initial_state": 0.07, "final_state": -0.61}, "size_check_eV": 0.04}, {"atom": "O60", "which": "2.7 Å from the defect's centre", "place": "5.7 Å into the orthorhombic Hf₀.₅Zr₀.₅O₂ from interface 2", "bonds_angstrom": {"Hf29": 2.057, "Hf20": 2.109, "Zr24": 2.142}, "bond_angles_degrees": [106, 125, 129], "iao_charge": -0.78, "O 1s shift, eV": {"HSE06": 0.08, "r²SCAN": 0.09, "PBEsol": 0.09}, "parts_of_PBEsol's_shift_eV": {"initial_state": 0.21, "final_state": -0.12}, "change_eV": {"HSE06": 0.16, "r²SCAN": 0.15, "PBEsol": 0.17}, "parts_of_PBEsol's_change_eV": {"initial_state": 0.29, "final_state": -0.12}, "size_check_eV": 0.01}, {"atom": "O112", "which": "2.2 Å from the defect's centre", "place": "2.4 Å into the orthorhombic Hf₀.₅Zr₀.₅O₂ from interface 2", "bonds_angstrom": {"Zr2": 2.055, "Zr13": 2.234, "Hf18": 2.256, "Hf9": 2.349}, "iao_charge": -0.81, "O 1s shift, eV": {"HSE06": 0.4, "r²SCAN": 0.38, "PBEsol": 0.37}, "parts_of_PBEsol's_shift_eV": {"initial_state": 0.43, "final_state": -0.06}, "change_eV": {"HSE06": 0.18, "r²SCAN": 0.17, "PBEsol": 0.14}, "parts_of_PBEsol's_change_eV": {"initial_state": 0.29, "final_state": -0.15}, "size_check_eV": 0.03}], "near_atoms_angstrom": {"Hf20": [-1.87, 0.17, 1.05], "O112": [2.05, -0.55, -0.62], "Zr13": [1.71, 1.22, 0.7], "O123": [-1.06, -2.05, -1.07], "O113": [-1.99, 1.59, -0.52], "O248": [-0.45, 0.13, -2.62], "O60": [-0.5, 0.41, 2.63], "Hf9": [0.62, -1.6, -2.15], "O122": [1.29, 2.22, -1.17], "O72": [2.04, -0.37, 2.0], "O88": [-1.71, -1.88, 1.52], "O87": [0.55, 2.67, 1.46], "Zr4": [-0.52, 2.36, -2.04], "O102": [1.19, -2.91, -0.45], "O104": [-3.37, -0.56, -0.25], "Zr14": [-0.58, -3.35, 0.58], "Hf18": [2.58, -2.11, 0.92]}, "PBEsol's initial-state changes of the near atoms' lines, with no hole, eV": {"Hf20 4f": 0.35, "O112 1s": 0.29, "Zr13 3d": 0.07, "O123 1s": 0.28, "O113 1s": 0.33, "O248 1s": 0.24, "O60 1s": 0.29, "Hf9 4f": -0.08, "O122 1s": 0.2, "O72 1s": 0.24, "O88 1s": 0.13, "O87 1s": 0.17, "Zr4 3d": 0.15, "O102 1s": 0.26, "O104 1s": 0.1, "Zr14 3d": 0.16, "Hf18 4f": 0.17}}, {"charge": "0", "net_spin_moment_mu_B": 0, "Fermi levels at which our DFT code's HSE06 has it lowest of the charges that stayed at the defect, in eV over the valence edge of orthorhombic Hf₀.₅Zr₀.₅O₂ where that layer comes nearest, in a gap of 5.57 eV": [4.59, 5.57], "place": "3.0 Å into the orthorhombic Hf₀.₅Zr₀.₅O₂ from interface 2", "new_bonds_angstrom": {"Zr5–O95": 2.43}, "atoms_with_a_hole": [{"atom": "Hf20", "which": "2.0 Å from the defect's centre", "place": "4.0 Å into the orthorhombic Hf₀.₅Zr₀.₅O₂ from interface 2", "bonds_angstrom": {"O75": 2.11, "O113": 2.114, "O88": 2.114, "O60": 2.128, "O104": 2.13, "O65": 2.338}, "iao_charge": 1.29, "Hf 4f shift, eV": {"HSE06": -0.77, "r²SCAN": -0.72, "PBEsol": -0.53}, "parts_of_PBEsol's_shift_eV": {"initial_state": -0.09, "final_state": -0.44}, "change_eV": {"HSE06": -0.57, "r²SCAN": -0.54, "PBEsol": -0.36}, "parts_of_PBEsol's_change_eV": {"initial_state": 0.1, "final_state": -0.46}}, {"atom": "Zr13", "which": "2.0 Å from the defect's centre", "place": "3.7 Å into the orthorhombic Hf₀.₅Zr₀.₅O₂ from interface 2", "bonds_angstrom": {"O87": 2.01, "O72": 2.102, "O122": 2.145, "O110": 2.181, "O112": 2.252, "O64": 2.53}, "iao_charge": 1.27, "Zr 3d shift, eV": {"HSE06": -1.47, "r²SCAN": -1.28, "PBEsol": -1.07}, "parts_of_PBEsol's_shift_eV": {"initial_state": -0.47, "final_state": -0.6}, "change_eV": {"HSE06": -1.35, "r²SCAN": -1.16, "PBEsol": -0.96}, "parts_of_PBEsol's_change_eV": {"initial_state": -0.31, "final_state": -0.65}}, {"atom": "O60", "which": "2.7 Å from the defect's centre", "place": "5.6 Å into the orthorhombic Hf₀.₅Zr₀.₅O₂ from interface 2", "bonds_angstrom": {"Hf29": 2.051, "Hf20": 2.128, "Zr24": 2.133}, "bond_angles_degrees": [107, 126, 127], "iao_charge": -0.78, "O 1s shift, eV": {"HSE06": -0.1, "r²SCAN": -0.07, "PBEsol": -0.04}, "parts_of_PBEsol's_shift_eV": {"initial_state": 0.11, "final_state": -0.15}, "change_eV": {"HSE06": -0.02, "r²SCAN": -0.01, "PBEsol": 0.04}, "parts_of_PBEsol's_change_eV": {"initial_state": 0.19, "final_state": -0.15}}, {"atom": "O112", "which": "2.3 Å from the defect's centre", "place": "2.4 Å into the orthorhombic Hf₀.₅Zr₀.₅O₂ from interface 2", "bonds_angstrom": {"Zr2": 2.037, "Hf18": 2.239, "Zr13": 2.252, "Hf9": 2.282}, "iao_charge": -0.79, "O 1s shift, eV": {"HSE06": 0.22, "r²SCAN": 0.22, "PBEsol": 0.22}, "parts_of_PBEsol's_shift_eV": {"initial_state": 0.26, "final_state": -0.04}, "change_eV": {"HSE06": 0.0, "r²SCAN": 0.0, "PBEsol": 0.0}, "parts_of_PBEsol's_change_eV": {"initial_state": 0.12, "final_state": -0.12}}], "near_atoms_angstrom": {"Hf20": [-1.76, 0.19, 0.95], "Zr13": [1.56, 1.16, 0.64], "O112": [2.07, -0.61, -0.65], "O123": [-1.07, -2.1, -1.1], "O60": [-0.45, 0.43, 2.61], "O248": [-0.5, 0.08, -2.66], "Hf9": [0.61, -1.58, -2.12], "O113": [-2.11, 1.62, -0.57], "O72": [2.05, -0.38, 1.98], "O122": [1.33, 2.25, -1.2], "O88": [-1.68, -1.85, 1.51], "Zr4": [-0.53, 2.22, -1.95], "O87": [0.59, 2.71, 1.49], "O102": [1.18, -2.95, -0.43], "O104": [-3.33, -0.57, -0.27], "Zr14": [-0.6, -3.35, 0.58], "Hf18": [2.59, -2.12, 0.91]}, "PBEsol's initial-state changes of the near atoms' lines, with no hole, eV": {"Hf20 4f": 0.1, "Zr13 3d": -0.31, "O112 1s": 0.12, "O123 1s": 0.1, "O60 1s": 0.19, "O248 1s": 0.05, "Hf9 4f": -0.26, "O113 1s": 0.17, "O72 1s": 0.05, "O122 1s": 0.02, "O88 1s": 0.01, "Zr4 3d": -0.2, "O87 1s": 0.02, "O102 1s": 0.11, "O104 1s": -0.09, "Zr14 3d": -0.03, "Hf18 4f": 0.01}}], "agreement_of_the_functionals_on_the_changes": {"margin": 0.1, "all methods": {"on_each_atom's_sign": {"agree": 9, "disagree": 0, "too_close_to_tell": 3}, "on_each_pair's_order": {"agree": 58, "disagree": 0, "too_close_to_tell": 8}}, "r²SCAN against HSE06": {"on_each_atom's_sign": {"agree": 10, "disagree": 0, "too_close_to_tell": 2}, "on_each_pair's_order": {"agree": 61, "disagree": 0, "too_close_to_tell": 5}, "mean_difference": 0.0208, "mean_absolute_difference_as_percent_of_the_mean_size": 11.5, "mean_absolute_difference_in_changes_between_atoms_as_percent_of_their_mean_size": 12.1}, "PBEsol against HSE06": {"on_each_atom's_sign": {"agree": 9, "disagree": 0, "too_close_to_tell": 3}, "on_each_pair's_order": {"agree": 58, "disagree": 0, "too_close_to_tell": 8}, "mean_difference": 0.0617, "mean_absolute_difference_as_percent_of_the_mean_size": 28.6, "mean_absolute_difference_in_changes_between_atoms_as_percent_of_their_mean_size": 28.0}}, "median minutes for one hole on 32 CPUs, with each functional starting from the last one's orbitals": {"PBEsol": 7.3, "r²SCAN": 7.5, "HSE06": 41.8}, "run_times": ["single points of the ground state in VASP, in PBEsol, then r²SCAN, then HSE06, 4 runs (260 to 261 atoms): 3,243 to 8,721 s each on 32 vCPUs (AMD EPYC).", "single points with a core hole in VASP, in PBEsol, then r²SCAN, then HSE06, 28 runs (260 to 261 atoms): 2,379 to 9,966 s each on 32 vCPUs (AMD EPYC, Intel Xeon).", "single points with a core hole in VASP, in PBEsol, then r²SCAN, 3 runs (260 atoms): 1,254 to 2,362 s each on 32 vCPUs (AMD EPYC, Intel Xeon)."]}